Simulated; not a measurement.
{"formula": "SrCaMg2F8", "space_group": "I-4", "property": "relaxed structure and formation energy", "method": {"name": "r²SCAN", "program": "dft", "known_error": "On oxides and halides in our tests, it missed measured formation enthalpies by 0.07 eV per atom and volumes by 1% on average. Its competing phases and elements may have used any of our builds. Put on one zero, their energies agreed within 0.13 meV per atom in nine of ten, but about one magnetic run in fifty ended in another state."}, "notes": ["A learned potential took the relaxation's first steps, and DFT finished it. No distortion of lower symmetry was looked for, except any that an order of spins or orbitals brings, so the crystal may be unstable against one.", "The hull is built from a list of measured and predicted phases of these elements, in the same method. Most of those were relaxed by a learned potential and then loosely by DFT, which in a few left the potential's cell as it was.", "A label such as Mg1 counts that element's sites, in the structure's order.", "The formation energy is relative to fcc Sr (ferromagnetic in r²SCAN, unlike the real metal; the moments lower that metal by about 8 meV per Sr atom), fcc Ca, hcp Mg and F₂ molecules.", "Our list of phases has no other structure of this formula, so none was compared.", "The gap of a halide in r²SCAN is typically 25 to 35% too narrow, by our tests."], "caution": "Some of these results are doubtful; see the notes after them.", "structure": {"cell": {"a": 5.33, "c": 11.206}, "sites": [["Sr", "2a", 0, 0, 0], ["Ca", "2c", 0, 0.5, 0.25], ["Mg", "2b", 0, 0, 0.5], ["Mg", "2d", 0, 0.5, 0.75], ["F", "8g", 0.165, 0.252, 0.4089], ["F", "8g", 0.1827, 0.749, 0.8346]], "relaxed_in": "r²SCAN", "before_relaxation": {"source": "a calculated one from the Alexandria database", "space_group": "I-4", "cell": {"a": 5.402, "c": 11.382}, "sites": [["Sr", "2a", 0, 0, 0], ["Ca", "2c", 0, 0.5, 0.25], ["Mg", "2b", 0, 0, 0.5], ["Mg", "2d", 0, 0.5, 0.75], ["F", "8g", 0.1642, 0.253, 0.4101], ["F", "8g", 0.1809, 0.7509, 0.8336]]}}, "values": {"formation_energy_eV_per_atom": -3.972, "energy_above_hull_meV_per_atom": 67, "cohesive_energy_eV_per_atom": 5.17, "band_gap_eV": 7.76, "gap_is_direct": false, "least_direct_gap_eV": 7.78, "density_g_per_cm3": 3.42, "volume_Å3_per_atom": 13.27, "magnetic_order": "none", "dimensions_of_bonding": 3, "is_polar": false, "nearest_neighbours_Å": {"Mg–F": 1.9, "Ca–F": 2.36, "Sr–F": 2.44}, "neighbours": {"Sr": "8 F (4 at 2.44 and 4 at 2.49 Å) [SrF₈ triangular dodecahedron]", "Ca": "8 F (4 at 2.36 and 4 at 2.39 Å) [CaF₈ triangular dodecahedron]", "Mg1": "4 F at 1.90 Å [MgF₄ tetrahedron, angles 107 to 115°]", "Mg2": "4 F at 1.90 Å [MgF₄ tetrahedron, angles 104 to 120°]", "F1": "1 Mg at 1.90 Å, 1 Ca at 2.39 Å and 1 Sr at 2.44 Å", "F2": "1 Mg at 1.90 Å, 1 Ca at 2.36 Å and 1 Sr at 2.49 Å"}, "shortest_distances_of_other_pairs_Å": {"Sr–Mg": 3.77, "Ca–Mg": 3.77, "Sr–Ca": 3.87, "Mg–Mg": 3.87}, "lowest_mixture_of_other_formulas": [{"formula": "MgF2", "space_group": "P4_2/mnm", "share_of_atoms": 0.5, "formation_energy_eV_per_atom": -3.835, "structure_is_from": "the Materials Project"}, {"formula": "CaF2", "space_group": "Fm-3m", "share_of_atoms": 0.25, "formation_energy_eV_per_atom": -4.245, "structure_is_from": "the Materials Project"}, {"formula": "SrF2", "space_group": "Fm-3m", "share_of_atoms": 0.25, "formation_energy_eV_per_atom": -4.24, "structure_is_from": "the Materials Project"}], "energy_above_that_mixture_meV_per_atom": 67}, "notes_on_the_results": {"notes": ["In a separate calculation of its elastic constants at 0 K, a strain lowered the structure's energy, so it came out mechanically unstable. These values are for it undistorted.", "Through its 8 F, Sr shares edges with 4 Ca, and corners with 8 Mg. Through its 8 F, Ca shares edges with 4 Sr, and corners with 8 Mg. Through its 4 F, each Mg shares corners with 4 Sr and 4 Ca.", "No moments survive from a start with parallel spins.", "The band gap is indirect, from the zone-boundary point k = (0, 0, 1) to Γ. The least direct gap lies at Γ. Here k is in the reciprocal axes of the conventional cell."]}, "run_times": {"relaxation_and_ground_state": ["The learned potential PET-MAD, first guess at the structure, which DFT may not use (12 atoms): 11 s on 4 vCPUs (Intel Xeon).", "r²SCAN single point, 2 runs (12 atoms): 10 s (75 k-points, spin-polarised) and 15 s (245 k-points) on 4 vCPUs (AMD EPYC).", "r²SCAN relaxation (12 atoms, 75 k-points, 4 steps): 10 s on 4 vCPUs (AMD EPYC).", "r²SCAN single point with band energies, 2 runs (12 atoms, 75 k-points): 11 s (bands at 16 k-points) and 21 s (bands at 81 k-points) on 4 vCPUs (AMD EPYC).", "Together these used 5.2 vCPU-minutes."]}}